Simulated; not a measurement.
{"formula": "KLiSnCl6", "space_group": "P-31c", "property": "relaxed structure and formation energy", "method": {"name": "r²SCAN+rVV10", "program": "dft"}, "notes": ["A learned potential took the relaxation's first steps, and DFT finished it. No distortion of lower symmetry was looked for, except any that an order of spins or orbitals brings, so the crystal may be unstable against one.", "The values with spin–orbit coupling rest on a further run, with no atom moved. All the others leave it out.", "The hull is built from a list of measured and predicted phases of these elements, in the same method. Most of those were relaxed by a learned potential and then loosely by DFT, which in a few left the potential's cell as it was.", "The formation energy is relative to bcc K, bcc Li, grey Sn and Cl₂ molecules.", "Our list of phases has no other structure of this formula, so none was compared.", "The gap of a halide in r²SCAN+rVV10 is typically 25 to 35% too narrow, by our tests."], "values": {"formation_energy_eV_per_atom": -1.693, "energy_above_hull_meV_per_atom": 29, "cohesive_energy_eV_per_atom": 3.24, "band_gap_eV": 3.63, "gap_is_direct": false, "least_direct_gap_eV": 3.65, "density_g_per_cm3": 2.57, "volume_Å3_per_atom": 27.14, "magnetic_order": "none", "formation_energy_with_spin_orbit_eV_per_atom": -1.691, "band_gap_with_spin_orbit_eV": 3.63, "least_direct_gap_with_spin_orbit_eV": 3.63, "dimensions_of_bonding": 3, "is_polar": false, "nearest_neighbours_Å": {"Sn–Cl": 2.45, "Li–Cl": 2.54, "K–Cl": 3.08}, "neighbours": {"K": "6 Cl at 3.08 Å [KCl₆ octahedron, angles 84 to 96°]", "Li": "6 Cl at 2.54 Å [LiCl₆ octahedron, angles 81 to 96°]", "Sn": "6 Cl at 2.45 Å [SnCl₆ octahedron, angles 85 to 96°]", "Cl": "1 Sn at 2.45 Å, 1 Li at 2.54 Å and 1 K at 3.08 Å"}, "shortest_distances_of_other_pairs_Å": {"Li–Sn": 3.74}, "lowest_mixture_of_other_formulas": [{"formula": "K2SnCl6", "space_group": "P2_1/c", "share_of_atoms": 0.5, "formation_energy_eV_per_atom": -1.794, "structure_is_from": "the Materials Project"}, {"formula": "Li2SnCl6", "space_group": "P-31m", "share_of_atoms": 0.5, "formation_energy_eV_per_atom": -1.649, "structure_is_from": "our own calculations"}], "energy_above_that_mixture_meV_per_atom": 29}, "structure": {"cell": {"a": 6.479, "c": 13.436}, "sites": [["K", "2b", 0, 0, 0], ["Li", "2c", "1/3", "2/3", 0.25], ["Sn", "2d", "2/3", "1/3", 0.25], ["Cl", "12i", 0.0112, 0.3732, 0.6448]], "relaxed_in": "r²SCAN+rVV10", "before_relaxation": {"source": "a calculated one from the Alexandria database", "space_group": "P-31c", "cell": {"a": 6.632, "c": 13.882}, "sites": [["K", "2b", 0, 0, 0], ["Li", "2c", "1/3", "2/3", 0.25], ["Sn", "2d", "2/3", "1/3", 0.25], ["Cl", "12i", 0.0138, 0.3775, 0.6471]]}}, "notes_on_the_results": {"notes": ["Through its 6 Cl, Li shares edges with 3 Sn. Through its 6 Cl, Sn shares edges with 3 Li. That count leaves out K.", "No moments survive from a start with parallel spins.", "The band gap is indirect, from a point near k = (0.14, 0.14, 0.44) to Γ. The least direct gap lies at Γ. Here k is in the reciprocal axes of the conventional cell."], "on_the_method": {"known_error": "On compounds with a large volume per atom in our tests, it missed measured formation enthalpies by 0.06 eV per atom and volumes by 1.7% on average. Its competing phases and elements may have used any of our builds. Put on one zero, their energies agreed within 0.13 meV per atom in nine of ten, but about one magnetic run in fifty ended in another state."}}, "run_times": {"relaxation_and_ground_state": ["The learned potential PET-MAD, first guess at the structure, which DFT may not use (18 atoms): 14 s on 4 vCPUs (AMD EPYC).", "r²SCAN+rVV10 single point, 2 runs (18 atoms): 16 s (18 k-points) and 32 s (32 k-points, spin-polarised) on 4 vCPUs (Intel Xeon).", "r²SCAN+rVV10 single point (18 atoms, 108 k-points): 9 s on 16 vCPUs (Intel Xeon).", "r²SCAN+rVV10 relaxation (18 atoms, 32 k-points, 6 steps): 9 s on 16 vCPUs (Intel Xeon).", "r²SCAN+rVV10 single point with band energies, 2 runs (18 atoms, 32 k-points): 7 s (bands at 38 k-points) and 11 s (bands at 34 k-points) on 16 vCPUs.", "r²SCAN+rVV10+SOC single point with band energies (18 atoms, 18 k-points, bands at 11 k-points): 30 s on 16 vCPUs (Intel Xeon).", "Together these used 22 vCPU-minutes."]}}